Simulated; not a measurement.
{"subject": "Diffusion of Sb along the Σ5 (310)[001] symmetric tilt boundary of Mo (bcc)", "series": ["Solutes and the host's own atoms diffusing along the Σ5 (310)[001] symmetric tilt boundary of Mo (bcc), in which the moving element changes", "Diffusion of Sb along grain boundaries of Mo (bcc), in which the boundary changes", "Diffusion of Sb along the Σ5 (310)[001] symmetric tilt boundary of metals, in which the host changes"], "method": "Plane-wave PAW r²SCAN, at a cutoff of 450 eV, with no spin–orbit coupling, zero-point energy, tunnelling or entropy. The periodic cell has 130 sites and one defect, 9.3 Å from its images. Its size is fixed, as are the atoms at its second boundary, 13.2 Å away. The perfect crystal's cell has 128 sites, and meshes that are about as dense. A learned potential proposed the defect's forms and the hops between them, some of several atoms at once, within about 4.5 Å of the boundary. An optimiser of ours then relaxed on r²SCAN's forces the forms that might be lowest, and the forms and saddles of the lowest routes, aiming at 0.03 eV/Å, on 5 k-points and with a Gaussian smearing of 0.25 eV. Those runs had no spin. It passed by those of the host's hops that the potential, corrected by the case's DFT results, put about 0.3 eV or more under their route's top. Hops in which atoms pass from site to site in a ring round the cell were left out. Each relaxed hop was traced from end to end, in steps that move no atom by more than about 1 Å, so a short one may have no points but its ends and its top. No frequencies were calculated. Each energy is a single point on 26 k-points, with a search for lower electronic states, extrapolated from a smearing of 0.15 eV. There the program solves a few k-points and interpolates to the rest, and the search's trials take a coarser mesh. The other methods are such single points on r²SCAN's deciding structures, on 26 k-points, scaled to their own volume of Mo: PBEsol (300 eV, lengths × 0.9932) and RPBE (300 eV, lengths × 1.008). Lengths, charges and moments are r²SCAN's. A route is a chain of hops that carries Sb on without end, at least partly along the named direction, and its migration barrier is its highest point over that defect's lowest form. A guest and its vacancy or extra atom travel together, within about half the cell's width, so routes on which they part are left out. Each activation energy counts from the lowest state in its own cell, so where the boundary binds the mover it can have a higher one than the crystal and still carry more. An activation energy adds the cost of forming that defect from the lowest state of Sb in the same cell, with the host's atoms taken from or given to the perfect crystal.", "known_errors": "In random cases without a gap, a second search, twice as hard and on another potential, changed the easiest direction's value by 0.03 eV on average (2% of the mean value), and by over 0.1 eV in 4 of 32, and the other direction's by 0.02 eV on average (1% of the mean value), and by over 0.1 eV in 3 of 32. In tests, mostly of metals' grain boundaries, a new search in a cell of about twice the area changed the easiest direction's value by 0.15 eV on average (8% of the mean value), and by over 0.1 eV in 7 of 12, and the other direction's by 0.13 eV on average (6% of the mean value), and by over 0.1 eV in 3 of 11. One ordered boundary or interface at 0 K isn't a real one, which is more disordered and has many routes.", "lab_check": "This sort missed its lab check, of activation energies in metals. Differences between guests in one metal were off by 0.41 eV, or 148% of their measured size. Differences between metals' self-diffusion were off by 0.50 eV, or 54% of their measured size. Most guests' measurements are of the triple product, which includes segregation, and were compared with the route's top over the guest in the perfect crystal. The median of three of our higher-energy boundaries stood for a polycrystal. Each was taken in its easiest direction, though a real polycrystal needs the harder ones too.", "clean_boundary": {"method": "r²SCAN", "crystal": "bcc", "sigma": 5, "disorientation_deg": 36.87, "energy_J_m2": 1.835, "excess_volume_A": 0.24, "work_of_separation_J_m2": 4.91, "roomiest_hole_radius_A": 2.19, "roomiest_hole_radius_in_the_bulk_A": 1.76, "repeat_in_coincidence_cells": 1, "found_by": "A search of 1,734 trials on interatomic potentials, ranked by the learned PET-MAD, varied the grains' slide, the boundary's number of atoms and its repeat, at the crystal's composition. r²SCAN relaxed the lowest candidates, and this is the lowest of those that ended soundly, or the simplest that ties with it."}, "doubts": ["Some of these results are doubtful; see the notes after them."], "in_the_perfect_crystal": [{"defect": "Sb on a site", "searched": {"PET-MAD": {"starts": 5, "forms": 1}, "r²SCAN": {"forms": 1}}, "forms": [{"form": "A", "Sb": {"neighbours_A": {"Mo": [2.79, 2.79, 2.79, 2.8, 2.8, 2.8, 2.8, 2.8, 3.15, 3.15, 3.15, 3.15, 3.15, 3.15]}, "next_atom_beyond_those_A": 4.47, "Voronoi_volume_A3": 16.5, "from_the_nearest_Mo_site_A": 0.0, "Bader_charge_e": -0.5}, "over_the_lowest_form_eV": {"r²SCAN": 0.0}}], "lowest_form_over_the_lowest_state_of_Sb_here_eV": {"r²SCAN": 0.0, "PBEsol": 0.0, "RPBE": 0.0}}, {"defect": "Sb in place of Mo, with one Mo vacancy", "searched": {"PET-MAD": {"starts": 25, "forms": 6, "paths": 13}, "r²SCAN": {"forms": 3, "paths": 3}}, "forms": [{"form": "A", "Sb": {"neighbours_A": {"Mo": [2.74, 2.74, 2.74, 2.87, 2.87, 2.87, 2.99, 3.0, 3.0, 3.0, 3.3, 3.3, 3.3]}, "next_atom_beyond_those_A": 4.23, "Voronoi_volume_A3": 18.6, "from_the_nearest_Mo_site_A": 0.27, "Bader_charge_e": -0.47}, "emptiest_Mo_site_before_it_was_emptied": {"neighbours_A": {"Mo": [2.73, 2.73, 2.73, 2.73, 2.73, 2.73, 2.73, 2.73, 3.15, 3.15, 3.15, 3.15, 3.15, 3.15]}, "next_atom_beyond_those_A": 4.46, "Voronoi_volume_A3": 15.6}, "nearest_atom_to_that_site_now_A": 2.46, "Sb_to_that_A": 2.46, "over_the_lowest_form_eV": {"r²SCAN": 0.0}}, {"form": "B", "Sb": {"neighbours_A": {"Mo": [2.79, 2.8, 2.8, 2.8, 2.8, 2.8, 2.81, 2.81, 3.13, 3.13, 3.14, 3.14, 3.17, 3.17]}, "next_atom_beyond_those_A": 4.46, "Voronoi_volume_A3": 16.5, "from_the_nearest_Mo_site_A": 0.02, "Bader_charge_e": -0.5}, "emptiest_Mo_site_before_it_was_emptied": {"neighbours_A": {"Mo": [2.73, 2.73, 2.73, 2.73, 2.73, 2.73, 2.73, 2.73, 3.15, 3.15, 3.15, 3.15, 3.15, 3.15]}, "next_atom_beyond_those_A": 4.46, "Voronoi_volume_A3": 15.6}, "nearest_atom_to_that_site_now_A": 2.68, "Sb_to_that_A": 4.43, "over_the_lowest_form_eV": {"r²SCAN": 0.73}}], "lowest_form_over_the_lowest_state_of_Sb_here_eV": {"r²SCAN": 2.29, "PBEsol": 2.25, "RPBE": 2.04}, "main_hops": [{"hop": 1, "between_forms": ["A", "A"], "atoms_that_move_A": [["Sb", 2.19]], "Sb_at_the_top": {"neighbours_A": {"Mo": [2.71, 2.71, 2.71, 2.71, 2.71, 2.71]}, "next_atom_beyond_those_A": 3.42, "Voronoi_volume_A3": 20.2, "Bader_charge_e": -0.32}, "top_over_its_two_ends_eV": {"r²SCAN": [0.67, 0.67]}, "top_over_the_lowest_form_eV": {"r²SCAN": 0.67}}, {"hop": 2, "between_forms": ["A", "B"], "atoms_that_move_A": [["Mo", 2.68]], "Mo_at_the_top": {"neighbours_A": {"Mo": [2.62, 2.68, 2.68, 2.7, 2.7, 2.79, 3.18, 3.18], "Sb": [3.1]}, "next_atom_beyond_those_A": 3.57, "Voronoi_volume_A3": 19.2, "Bader_charge_e": 0.12}, "top_over_its_two_ends_eV": {"r²SCAN": [1.89, 1.16]}, "top_over_the_lowest_form_eV": {"r²SCAN": 1.89}}], "lowest_route_in_any_direction": {"hops_in_a_repeat": 7, "repeat_A": 2.74, "highest_hop": 2, "migration_barrier_eV": {"r²SCAN": 1.89, "PBEsol": 1.77, "RPBE": 1.7}}}, {"defect": "Sb as an interstitial, or on a site beside an interstitial Mo atom", "not_calculated": "The learned potential put this defect's forms, and any routes that it found, over 1 eV above another's."}], "at_the_boundary": [{"defect": "Sb on a site", "searched": {"PET-MAD": {"starts": 21, "forms": 5}, "r²SCAN": {"forms": 1}}, "forms": [{"form": "A", "Sb": {"height_A": 0.0, "neighbours_A": {"Mo": [2.69, 2.69, 2.78, 2.78, 3.01, 3.01, 3.09, 3.09, 3.17, 3.18, 3.22, 3.22, 3.39, 3.39]}, "next_atom_beyond_those_A": 4.08, "Voronoi_volume_A3": 18.4, "from_the_nearest_Mo_site_A": 0.15, "Bader_charge_e": -0.47}, "over_the_lowest_form_eV": {"r²SCAN": 0.0}}], "lowest_form_over_the_lowest_state_of_Sb_here_eV": {"r²SCAN": 0.0, "PBEsol": 0.0, "RPBE": 0.0}}, {"defect": "Sb in place of Mo, with one Mo vacancy", "searched": {"PET-MAD": {"starts": 167, "forms": 155, "paths": 668}, "r²SCAN": {"forms": 18, "paths": 9, "further_tops_looked_at": 7}}, "forms": [{"form": "A", "Sb": {"height_A": 0.47, "neighbours_A": {"Mo": [2.75, 2.88, 2.91, 2.92, 2.94, 3.07, 3.13, 3.24, 3.27, 3.31, 3.41]}, "next_atom_beyond_those_A": 3.52, "Voronoi_volume_A3": 21.7, "from_the_nearest_Mo_site_A": 0.77, "Bader_charge_e": -0.35}, "emptiest_Mo_site_before_it_was_emptied": {"height_A": 1.19, "neighbours_A": {"Mo": [2.53, 2.63, 2.63, 2.64, 2.73, 2.77, 3.09, 3.09, 3.12, 3.15, 3.15, 3.2, 3.32]}, "next_atom_beyond_those_A": 3.95, "Voronoi_volume_A3": 16.4}, "nearest_atom_to_that_site_now_A": 1.79, "Sb_to_that_A": 1.79, "over_the_lowest_form_eV": {"r²SCAN": 0.0}}, {"form": "B", "Sb": {"height_A": 1.2, "neighbours_A": {"Mo": [2.74, 2.78, 2.81, 2.82, 2.85, 2.98, 2.99, 3.06, 3.08]}, "next_atom_beyond_those_A": 3.47, "Voronoi_volume_A3": 20.3, "from_the_nearest_Mo_site_A": 1.19, "Bader_charge_e": -0.43}, "emptiest_Mo_site_before_it_was_emptied": {"height_A": 2.11, "neighbours_A": {"Mo": [2.63, 2.64, 2.7, 2.72, 2.73, 2.74, 2.77, 2.99, 3.12, 3.15, 3.15, 3.15, 3.17]}, "next_atom_beyond_those_A": 3.95, "Voronoi_volume_A3": 16.0}, "nearest_atom_to_that_site_now_A": 1.58, "Sb_to_that_A": 1.58, "over_the_lowest_form_eV": {"r²SCAN": 0.1}}, {"form": "C", "Sb": {"height_A": 1.0, "neighbours_A": {"Mo": [2.6, 2.68, 2.88, 2.9, 2.92, 3.0, 3.01, 3.09, 3.14]}, "next_atom_beyond_those_A": 3.36, "Voronoi_volume_A3": 20.4, "from_the_nearest_Mo_site_A": 0.46, "Bader_charge_e": -0.46}, "emptiest_Mo_site_before_it_was_emptied": {"height_A": 0.0, "neighbours_A": {"Mo": [2.63, 2.63, 2.63, 2.63, 2.99, 2.99, 3.09, 3.09, 3.15, 3.15, 3.2, 3.2, 3.29, 3.29]}, "next_atom_beyond_those_A": 4.19, "Voronoi_volume_A3": 17.3}, "nearest_atom_to_that_site_now_A": 2.17, "Sb_to_that_A": 2.17, "over_the_lowest_form_eV": {"r²SCAN": 0.54}}, {"form": "D", "Sb": {"height_A": 1.22, "neighbours_A": {"Mo": [2.6, 2.73, 2.73, 2.77, 2.77, 2.77, 3.05, 3.06, 3.08, 3.23, 3.29]}, "next_atom_beyond_those_A": 3.56, "Voronoi_volume_A3": 18.1, "from_the_nearest_Mo_site_A": 0.19, "Bader_charge_e": -0.54}, "emptiest_Mo_site_before_it_was_emptied": {"height_A": 1.19, "neighbours_A": {"Mo": [2.53, 2.63, 2.63, 2.64, 2.73, 2.77, 3.09, 3.09, 3.12, 3.15, 3.15, 3.2, 3.32]}, "next_atom_beyond_those_A": 3.95, "Voronoi_volume_A3": 16.4}, "nearest_atom_to_that_site_now_A": 2.25, "Sb_to_that_A": 2.97, "over_the_lowest_form_eV": {"r²SCAN": 0.65}}, {"form": "E", "Sb": {"height_A": 1.29, "neighbours_A": {"Mo": [2.63, 2.68, 2.74, 2.81, 2.9, 2.91, 2.94, 2.96, 3.2]}, "next_atom_beyond_those_A": 3.32, "Voronoi_volume_A3": 19.0, "from_the_nearest_Mo_site_A": 0.36, "Bader_charge_e": -0.51}, "emptiest_Mo_site_before_it_was_emptied": {"height_A": 2.11, "neighbours_A": {"Mo": [2.63, 2.64, 2.7, 2.72, 2.73, 2.74, 2.77, 2.99, 3.12, 3.15, 3.15, 3.15, 3.17]}, "next_atom_beyond_those_A": 3.95, "Voronoi_volume_A3": 16.0}, "nearest_atom_to_that_site_now_A": 2.41, "Sb_to_that_A": 2.41, "over_the_lowest_form_eV": {"r²SCAN": 0.66}}, {"form": "F", "Sb": {"height_A": 1.2, "neighbours_A": {"Mo": [2.6, 2.7, 2.72, 2.78, 2.8, 2.82, 3.07, 3.1, 3.11, 3.17, 3.22, 3.35]}, "next_atom_beyond_those_A": 3.96, "Voronoi_volume_A3": 17.9, "from_the_nearest_Mo_site_A": 0.05, "Bader_charge_e": -0.56}, "emptiest_Mo_site_before_it_was_emptied": {"height_A": 1.19, "neighbours_A": {"Mo": [2.53, 2.63, 2.63, 2.64, 2.73, 2.77, 3.09, 3.09, 3.12, 3.15, 3.15, 3.2, 3.32]}, "next_atom_beyond_those_A": 3.95, "Voronoi_volume_A3": 16.4}, "nearest_atom_to_that_site_now_A": 2.31, "Sb_to_that_A": 3.2, "over_the_lowest_form_eV": {"r²SCAN": 0.68}}, {"form": "G", "Sb": {"height_A": 1.16, "neighbours_A": {"Mo": [2.6, 2.72, 2.73, 2.77, 2.8, 2.8, 3.1, 3.11, 3.13, 3.13, 3.14, 3.18]}, "next_atom_beyond_those_A": 3.9, "Voronoi_volume_A3": 17.7, "from_the_nearest_Mo_site_A": 0.07, "Bader_charge_e": -0.55}, "emptiest_Mo_site_before_it_was_emptied": {"height_A": 1.19, "neighbours_A": {"Mo": [2.53, 2.63, 2.63, 2.64, 2.73, 2.77, 3.09, 3.09, 3.12, 3.15, 3.15, 3.2, 3.32]}, "next_atom_beyond_those_A": 3.95, "Voronoi_volume_A3": 16.4}, "nearest_atom_to_that_site_now_A": 2.27, "Sb_to_that_A": 3.33, "over_the_lowest_form_eV": {"r²SCAN": 0.78}}, {"form": "H", "Sb": {"height_A": 0.03, "neighbours_A": {"Mo": [2.67, 2.68, 2.75, 2.77, 2.99, 3.07, 3.07, 3.12, 3.15, 3.21, 3.29, 3.33, 3.4]}, "next_atom_beyond_those_A": 4.06, "Voronoi_volume_A3": 19.1, "from_the_nearest_Mo_site_A": 0.13, "Bader_charge_e": -0.49}, "emptiest_Mo_site_before_it_was_emptied": {"height_A": 0.0, "neighbours_A": {"Mo": [2.63, 2.63, 2.63, 2.63, 2.99, 2.99, 3.09, 3.09, 3.15, 3.15, 3.2, 3.2, 3.29, 3.29]}, "next_atom_beyond_those_A": 4.19, "Voronoi_volume_A3": 17.3}, "nearest_atom_to_that_site_now_A": 2.43, "Sb_to_that_A": 3.11, "over_the_lowest_form_eV": {"r²SCAN": 0.95}}, {"form": "I", "Sb": {"height_A": 1.17, "neighbours_A": {"Mo": [2.61, 2.73, 2.74, 2.77, 2.79, 2.8, 3.09, 3.09, 3.15, 3.19, 3.2, 3.32]}, "next_atom_beyond_those_A": 3.91, "Voronoi_volume_A3": 18.4, "from_the_nearest_Mo_site_A": 0.07, "Bader_charge_e": -0.5}, "emptiest_Mo_site_before_it_was_emptied": {"height_A": 0.0, "neighbours_A": {"Mo": [2.63, 2.63, 2.63, 2.63, 2.99, 2.99, 3.09, 3.09, 3.15, 3.15, 3.2, 3.2, 3.29, 3.29]}, "next_atom_beyond_those_A": 4.19, "Voronoi_volume_A3": 17.3}, "nearest_atom_to_that_site_now_A": 2.41, "Sb_to_that_A": 3.14, "over_the_lowest_form_eV": {"r²SCAN": 1.2}}], "lowest_form_over_the_lowest_state_of_Sb_here_eV": {"r²SCAN": 1.37, "PBEsol": 1.3, "RPBE": 1.19}, "main_hops": [{"hop": 1, "between_forms": ["one that isn't listed", "H"], "atoms_that_move_A": [["Mo", 2.37]], "Mo_at_the_top": {"height_A": 0.6, "neighbours_A": {"Mo": [2.52, 2.59, 2.66, 2.7, 2.89], "Sb": [2.98]}, "next_atom_beyond_those_A": 3.29, "Voronoi_volume_A3": 20.5, "Bader_charge_e": 0.15}, "top_over_the_lowest_form_eV": {"r²SCAN": 1.88}}, {"hop": 2, "between_forms": ["H", "H"], "atoms_that_move_A": [["Sb", 3.06]], "Sb_at_the_top": {"height_A": 0.0, "neighbours_A": {"Mo": [2.54, 2.54, 2.76, 2.76, 3.02, 3.02]}, "next_atom_beyond_those_A": 3.42, "Voronoi_volume_A3": 21.1, "Bader_charge_e": -0.34}, "top_over_its_two_ends_eV": {"r²SCAN": [0.93, 0.93]}, "top_over_the_lowest_form_eV": {"r²SCAN": 1.88}}, {"hop": 3, "between_forms": ["G", "C"], "atoms_that_move_A": [["Mo", 2.65]], "Mo_at_the_top": {"height_A": 0.59, "neighbours_A": {"Mo": [2.47, 2.57, 2.8, 2.81, 3.08], "Sb": [2.83]}, "next_atom_beyond_those_A": 3.15, "Voronoi_volume_A3": 20.6, "Bader_charge_e": 0.14}, "top_over_its_two_ends_eV": {"r²SCAN": [1.12, 1.36]}, "top_over_the_lowest_form_eV": {"r²SCAN": 1.9}}, {"hop": 4, "between_forms": ["D", "F"], "atoms_that_move_A": [["Sb", 3.02]], "Sb_at_the_top": {"height_A": 0.88, "neighbours_A": {"Mo": [2.52, 2.56, 2.64, 2.75]}, "next_atom_beyond_those_A": 3.05, "Voronoi_volume_A3": 20.8, "Bader_charge_e": -0.36}, "top_over_its_two_ends_eV": {"r²SCAN": [1.3, 1.27]}, "top_over_the_lowest_form_eV": {"r²SCAN": 1.95}}, {"hop": 5, "between_forms": ["one that isn't listed", "H"], "atoms_that_move_A": [["Mo", 2.54]], "Mo_at_the_top": {"height_A": 1.27, "neighbours_A": {"Mo": [2.59, 2.64, 2.79, 2.9, 2.94, 3.15], "Sb": [2.96]}, "next_atom_beyond_those_A": 3.31, "Voronoi_volume_A3": 21.1, "Bader_charge_e": 0.17}, "top_over_the_lowest_form_eV": {"r²SCAN": 1.96}}, {"hop": 6, "between_forms": ["I", "E"], "atoms_that_move_A": [["Mo", 2.58]], "Mo_at_the_top": {"height_A": 0.95, "neighbours_A": {"Mo": [2.52, 2.61, 2.97, 2.98, 3.0], "Sb": [2.85]}, "next_atom_beyond_those_A": 3.24, "Voronoi_volume_A3": 21.0, "Bader_charge_e": 0.18}, "top_over_its_two_ends_eV": {"r²SCAN": [0.78, 1.31]}, "top_over_the_lowest_form_eV": {"r²SCAN": 1.97}}], "lowest_route_along_[001]": {"hops_in_a_repeat": 11, "repeat_A": {"[001]": 3.15, "[1-30]": 0.0}, "highest_hop": 3, "migration_barrier_eV": {"r²SCAN": 1.9, "PBEsol": 2.0, "RPBE": 1.84}}, "lowest_route_along_[1-30]": {"hops_in_a_repeat": 12, "repeat_A": {"[001]": 4.73, "[1-30]": 4.98}, "highest_hop": 6, "migration_barrier_eV": {"r²SCAN": 1.97, "PBEsol": 2.0, "RPBE": 1.88}}}, {"defect": "Sb as an interstitial, or on a site beside an interstitial Mo atom", "searched": {"PET-MAD": {"starts": 160, "forms": 40, "paths": 806}, "r²SCAN": {"forms": 10, "paths": 12, "further_tops_looked_at": 41}}, "forms": [{"form": "A", "Sb": {"height_A": 1.13, "neighbours_A": {"Mo": [2.7, 2.74, 2.75, 2.78, 2.86, 2.92, 3.01, 3.07, 3.15, 3.15, 3.24]}, "next_atom_beyond_those_A": 3.43, "Voronoi_volume_A3": 18.4, "from_the_nearest_Mo_site_A": 0.27, "Bader_charge_e": -0.48}, "Mo_atom_farthest_off_a_site": {"height_A": 0.02, "neighbours_A": {"Mo": [2.43, 2.46, 2.5, 2.5, 2.76, 2.78, 2.91, 2.99]}, "next_atom_beyond_those_A": 3.32, "Voronoi_volume_A3": 15.7, "from_the_nearest_Mo_site_A": 1.68}, "Sb_to_that_A": 3.79, "host_atoms_well_off_their_sites": 3, "over_the_lowest_form_eV": {"r²SCAN": 0.0}}, {"form": "B", "Sb": {"height_A": 1.07, "neighbours_A": {"Mo": [2.68, 2.75, 2.78, 2.92, 2.96, 2.97, 3.02, 3.09, 3.13, 3.23, 3.24, 3.28, 3.42]}, "next_atom_beyond_those_A": 3.84, "Voronoi_volume_A3": 18.8, "from_the_nearest_Mo_site_A": 0.28, "Bader_charge_e": -0.48}, "Mo_atom_farthest_off_a_site": {"height_A": 0.02, "neighbours_A": {"Mo": [2.44, 2.47, 2.48, 2.51, 2.71, 2.72]}, "next_atom_beyond_those_A": 3.02, "Voronoi_volume_A3": 15.7, "from_the_nearest_Mo_site_A": 1.74}, "Sb_to_that_A": 3.02, "host_atoms_well_off_their_sites": 3, "over_the_lowest_form_eV": {"r²SCAN": 0.04}}, {"form": "C", "Sb": {"height_A": 0.38, "neighbours_A": {"Mo": [2.59, 2.63, 2.66, 2.73, 2.75, 2.78, 2.81, 2.85, 3.03, 3.1]}, "next_atom_beyond_those_A": 3.71, "Voronoi_volume_A3": 16.5, "from_the_nearest_Mo_site_A": 0.85, "Bader_charge_e": -0.56}, "Mo_atom_farthest_off_a_site": {"height_A": 0.03, "neighbours_A": {"Mo": [2.42, 2.44, 2.51, 2.62, 2.7], "Sb": [2.59]}, "next_atom_beyond_those_A": 3.08, "Voronoi_volume_A3": 15.7, "from_the_nearest_Mo_site_A": 1.75}, "Sb_to_that_A": 2.59, "host_atoms_well_off_their_sites": 2, "over_the_lowest_form_eV": {"r²SCAN": 0.16}}, {"form": "D", "Sb": {"height_A": 0.21, "neighbours_A": {"Mo": [2.68, 2.7, 2.73, 2.76, 2.81, 2.83, 2.87, 3.0, 3.08, 3.2, 3.21]}, "next_atom_beyond_those_A": 3.64, "Voronoi_volume_A3": 17.6, "from_the_nearest_Mo_site_A": 0.53, "Bader_charge_e": -0.47}, "Mo_atom_farthest_off_a_site": {"height_A": 0.01, "neighbours_A": {"Mo": [2.43, 2.44, 2.52, 2.54, 2.73, 2.76, 2.92, 2.96]}, "next_atom_beyond_those_A": 3.41, "Voronoi_volume_A3": 15.8, "from_the_nearest_Mo_site_A": 1.58}, "Sb_to_that_A": 5.23, "host_atoms_well_off_their_sites": 3, "over_the_lowest_form_eV": {"r²SCAN": 0.16}}, {"form": "E", "Sb": {"height_A": 1.25, "neighbours_A": {"Mo": [2.63, 2.64, 2.66, 2.68, 2.85, 2.85, 2.97, 2.99, 3.11, 3.13, 3.14, 3.38]}, "next_atom_beyond_those_A": 4.02, "Voronoi_volume_A3": 17.1, "from_the_nearest_Mo_site_A": 0.51, "Bader_charge_e": -0.5}, "Mo_atom_farthest_off_a_site": {"height_A": 0.54, "neighbours_A": {"Mo": [2.41, 2.46, 2.63, 2.64, 2.65, 2.7, 2.83, 2.95, 2.97, 2.99]}, "next_atom_beyond_those_A": 3.41, "Voronoi_volume_A3": 15.0, "from_the_nearest_Mo_site_A": 1.32}, "Sb_to_that_A": 4.63, "host_atoms_well_off_their_sites": 2, "over_the_lowest_form_eV": {"r²SCAN": 0.65}}, {"form": "F", "Sb": {"height_A": 0.02, "neighbours_A": {"Mo": [2.52, 2.52, 2.61, 2.62, 2.69, 2.7, 2.73, 2.73, 2.93]}, "next_atom_beyond_those_A": 3.65, "Voronoi_volume_A3": 15.0, "from_the_nearest_Mo_site_A": 1.86, "Bader_charge_e": -0.7}, "over_the_lowest_form_eV": {"r²SCAN": 0.92}}, {"form": "G", "Sb": {"height_A": 1.22, "neighbours_A": {"Mo": [2.58, 2.6, 2.62, 2.77, 2.8, 2.88, 2.96, 2.99, 3.0, 3.17, 3.18, 3.22]}, "next_atom_beyond_those_A": 3.95, "Voronoi_volume_A3": 16.7, "from_the_nearest_Mo_site_A": 0.7, "Bader_charge_e": -0.5}, "Mo_atom_farthest_off_a_site": {"height_A": 0.52, "neighbours_A": {"Mo": [2.41, 2.47, 2.51, 2.53], "Sb": [2.6]}, "next_atom_beyond_those_A": 2.98, "Voronoi_volume_A3": 15.6, "from_the_nearest_Mo_site_A": 1.72}, "Sb_to_that_A": 2.6, "host_atoms_well_off_their_sites": 2, "over_the_lowest_form_eV": {"r²SCAN": 1.02}}], "lowest_form_over_the_lowest_state_of_Sb_here_eV": {"r²SCAN": 2.14, "PBEsol": 2.02, "RPBE": 1.97}, "main_hops": [{"hop": 1, "between_forms": ["one that isn't listed", "D"], "atoms_that_move_A": [["Mo", 2.52], ["Mo", 1.69], ["Mo", 1.56], ["Mo", 1.03]], "Mo_at_the_top": {"height_A": 0.96, "neighbours_A": {"Mo": [2.44, 2.48, 2.51, 2.59, 2.66, 2.69, 2.95], "Sb": [2.73]}, "next_atom_beyond_those_A": 3.36, "Voronoi_volume_A3": 15.5, "Bader_charge_e": -0.14}, "top_over_the_lowest_form_eV": {"r²SCAN": 0.68}}, {"hop": 2, "between_forms": ["C", "D"], "atoms_that_move_A": [["Mo", 2.08], ["Sb", 2.04], ["Mo", 1.74], ["Mo", 1.65], ["Mo", 1.2], ["Mo", 1.16]], "Sb_at_the_top": {"height_A": 0.0, "neighbours_A": {"Mo": [2.58, 2.58, 2.61, 2.61, 2.76, 2.76, 3.01, 3.01]}, "next_atom_beyond_those_A": 3.46, "Voronoi_volume_A3": 17.0, "Bader_charge_e": -0.4}, "top_over_its_two_ends_eV": {"r²SCAN": [0.52, 0.52]}, "top_over_the_lowest_form_eV": {"r²SCAN": 0.69}}, {"hop": 3, "between_forms": ["one that isn't listed", "C"], "atoms_that_move_A": [["Mo", 3.1], ["Mo", 1.6], ["Sb", 0.9]], "Sb_at_the_top": {"height_A": 0.15, "neighbours_A": {"Mo": [2.69, 2.73, 2.78, 2.78, 2.79, 2.92, 2.99, 3.04, 3.15, 3.19, 3.26, 3.38]}, "next_atom_beyond_those_A": 3.6, "Voronoi_volume_A3": 18.5, "Bader_charge_e": -0.41}, "top_over_the_lowest_form_eV": {"r²SCAN": 0.69}}, {"hop": 4, "between_forms": ["F", "C"], "atoms_that_move_A": [["Sb", 2.33], ["Mo", 1.81], ["Mo", 0.91], ["Mo", 0.84]], "Sb_at_the_top": {"height_A": 0.01, "neighbours_A": {"Mo": [2.54, 2.54, 2.55, 2.56, 2.65, 2.65, 2.7, 2.7]}, "next_atom_beyond_those_A": 3.25, "Voronoi_volume_A3": 14.8, "Bader_charge_e": -0.67}, "top_over_its_two_ends_eV": {"r²SCAN": [0.08, 0.84]}, "top_over_the_lowest_form_eV": {"r²SCAN": 1.01}}, {"hop": 5, "between_forms": ["G", "one that isn't listed"], "atoms_that_move_A": [["Mo", 0.81]], "Mo_at_the_top": {"height_A": 0.79, "neighbours_A": {"Mo": [2.51, 2.56, 2.59, 2.62, 2.66, 2.7, 2.73]}, "next_atom_beyond_those_A": 3.25, "Voronoi_volume_A3": 16.3, "Bader_charge_e": -0.03}, "top": "Its higher end, as no barrier was found between the two.", "top_over_the_lowest_form_eV": {"r²SCAN": 1.02}}, {"hop": 6, "between_forms": ["E", "G"], "atoms_that_move_A": [["Mo", 1.39]], "Mo_at_the_top": {"height_A": 0.52, "neighbours_A": {"Mo": [2.41, 2.47, 2.51, 2.53], "Sb": [2.6]}, "next_atom_beyond_those_A": 2.98, "Voronoi_volume_A3": 15.6, "Bader_charge_e": -0.12}, "top": "Its higher end, as no barrier was found between the two.", "top_over_its_two_ends_eV": {"r²SCAN": [0.37, 0.0]}, "top_over_the_lowest_form_eV": {"r²SCAN": 1.02}}], "lowest_route_along_[001]": {"hops_in_a_repeat": 3, "repeat_A": {"[001]": 3.15, "[1-30]": 0.0}, "highest_hop": 3, "migration_barrier_eV": {"r²SCAN": 0.69, "PBEsol": 0.69, "RPBE": 0.6}}, "lowest_route_along_[1-30]": {"hops_in_a_repeat": 7, "repeat_A": {"[001]": 1.57, "[1-30]": 4.98}, "highest_hop": 6, "migration_barrier_eV": {"r²SCAN": 1.02, "PBEsol": 1.0, "RPBE": 0.96}}}], "result": {"in the perfect crystal": {"carried_in_r²SCAN_by": "Sb in place of Mo, with one Mo vacancy", "activation_energy_eV": {"r²SCAN": 4.18, "PBEsol": 4.02, "RPBE": 3.74}}, "along [001]": {"carried_in_r²SCAN_by": "Sb as an interstitial, or on a site beside an interstitial Mo atom", "activation_energy_eV": {"r²SCAN": 2.83, "PBEsol": 2.7, "RPBE": 2.57}}, "along [1-30]": {"carried_in_r²SCAN_by": "Sb as an interstitial, or on a site beside an interstitial Mo atom", "activation_energy_eV": {"r²SCAN": 3.16, "PBEsol": 3.02, "RPBE": 2.93}}, "segregation_energy_eV_negative_if_bound": {"r²SCAN": -0.81, "PBEsol": -0.82, "RPBE": -0.83}, "easiest_top_over_the_lowest_state_in_the_perfect_crystal_eV": {"r²SCAN": 2.01, "PBEsol": 1.89, "RPBE": 1.74}, "easiest_direction_less_the_perfect_crystal_eV": {"r²SCAN": -1.36, "PBEsol": -1.31, "RPBE": -1.16}, "agreement": "The methods agree on the sign. In r²SCAN, PBEsol and RPBE the activation energy is lower along the boundary. They span 0.20 eV, or 15% of the largest.", "with_the_segregation_energy_counted": {"about": "That difference plus the segregation energy is the change in the activation energy of the flux of Sb, while it's dilute and in equilibrium with the perfect crystal. A strongly bound one soon fills its sites, and then gains less.", "easiest_direction_less_the_perfect_crystal_eV": {"r²SCAN": -2.17, "PBEsol": -2.13, "RPBE": -1.99}, "agreement": "The methods agree on the sign. In r²SCAN, PBEsol and RPBE that flux has a lower activation energy along the boundary. They span 0.18 eV, or 8% of the largest."}, "log10_rates": {"about": "The common logarithm of (kT/h) exp(−E/kT), per second, with that activation energy as E. The prefactor is assumed, and entropies and correlation are left out, so it may be off by a few powers of ten.", "at_100_C": {"easiest direction": {"r²SCAN": -25.3, "PBEsol": -23.6, "RPBE": -21.8, "spread": 3.5}, "perfect crystal": {"r²SCAN": -43.6, "PBEsol": -41.4, "RPBE": -37.6, "spread": 6.0}}, "at_400_C": {"easiest direction": {"r²SCAN": -8.0, "PBEsol": -7.1, "RPBE": -6.1, "spread": 1.9}, "perfect crystal": {"r²SCAN": -18.1, "PBEsol": -17.0, "RPBE": -14.9, "spread": 3.2}}}}, "structures": {"of": "Sb as an interstitial, or on a site beside an interstitial Mo atom, at the boundary, relaxed in r²SCAN", "cell_A": [[7.8769, 4.9818, 0.0], [-7.8769, 4.9818, 0.0], [0.0, 0.0, 26.3914]], "boundary_at_z_A": 13.2, "symbols": "Mo Mo Mo Mo Mo Mo Mo Mo Mo Mo Mo Mo Mo Mo Mo Mo Mo Mo Mo Mo Mo Mo Mo Mo Mo Mo Mo Mo Mo Mo Mo Mo Mo Mo Mo Mo Mo Mo Mo Mo Mo Mo Mo Mo Mo Mo Mo Mo Mo Mo Mo Mo Mo Mo Mo Mo Mo Mo Mo Mo Mo Mo Mo Mo Mo Mo Mo Mo Mo Mo Mo Mo Mo Mo Mo Mo Mo Mo Mo Mo Mo Mo Mo Mo Mo Mo Mo Mo Mo Mo Mo Mo Mo Mo Mo Mo Mo Mo Mo Mo Mo Mo Mo Mo Mo Mo Mo Mo Mo Mo Mo Mo Mo Mo Mo Mo Mo Mo Mo Mo Mo Mo Mo Mo Mo Mo Mo Mo Mo Mo Sb", "lowest_form_A": [[-3.15, 9.43, 0.0], [-3.57, 6.48, 1.19], [-2.73, 6.48, 25.2], [0.0, 9.43, 0.0], [-0.42, 6.48, 1.19], [0.42, 6.48, 25.2], [1.58, 4.44, 0.0], [1.15, 1.5, 1.19], [2.0, 1.5, 25.2], [3.15, 9.43, 0.0], [2.73, 6.48, 1.19], [3.57, 6.48, 25.2], [6.3, 9.43, 0.0], [5.88, 6.48, 1.19], [6.72, 6.48, 25.2], [-1.92, 8.48, 2.09], [-1.96, 5.48, 3.09], [-3.54, 7.49, 4.08], [-1.98, 9.48, 5.05], [-2.0, 6.49, 6.04], [-3.6, 8.49, 7.05], [-3.61, 5.5, 8.03], [-2.05, 7.49, 9.01], [-0.54, 9.47, 9.99], [-3.64, 6.45, 11.0], [-2.22, 8.42, 11.96], [-1.35, 5.55, 13.26], [1.56, 1.17, 13.18], [-2.6, 6.52, 15.51], [-2.7, 9.47, 16.4], [-1.08, 7.46, 17.39], [-2.68, 5.45, 18.38], [-2.7, 8.46, 19.37], [-1.14, 6.46, 20.34], [-1.17, 9.45, 21.34], [-2.76, 7.47, 22.31], [-4.34, 5.46, 23.32], [-1.23, 8.47, 24.3], [1.23, 8.48, 2.09], [1.2, 5.48, 3.09], [-0.39, 7.49, 4.08], [1.17, 9.47, 5.04], [1.15, 6.49, 6.05], [-0.45, 8.49, 7.04], [-0.45, 5.51, 8.04], [1.1, 7.51, 9.02], [2.63, 9.49, 10.04], [-0.42, 6.5, 11.02], [0.98, 8.56, 11.97], [1.52, 5.56, 13.16], [2.25, 8.46, 14.32], [0.5, 6.41, 15.42], [0.57, 9.44, 16.45], [2.07, 7.45, 17.38], [0.47, 5.46, 18.38], [0.46, 8.45, 19.37], [2.0, 6.46, 20.35], [1.99, 9.45, 21.34], [0.4, 7.47, 22.31], [-1.19, 5.46, 23.31], [1.92, 8.47, 24.31], [2.81, 3.5, 2.09], [2.77, 0.49, 3.08], [1.18, 2.51, 4.08], [2.74, 4.5, 5.06], [2.73, 1.51, 6.03], [1.14, 3.52, 7.03], [1.11, 0.5, 7.98], [2.68, 2.52, 8.98], [4.22, 4.51, 10.02], [1.0, 1.51, 10.77], [2.6, 3.45, 11.98], [3.93, 0.75, 13.49], [3.55, 3.51, 14.44], [2.13, 1.46, 15.6], [2.03, 4.47, 16.39], [3.64, 2.47, 17.42], [2.05, 0.47, 18.41], [2.02, 3.48, 19.35], [3.58, 1.48, 20.36], [3.56, 4.48, 21.33], [1.97, 2.49, 22.31], [0.38, 0.48, 23.31], [3.5, 3.49, 24.3], [4.38, 8.48, 2.09], [4.35, 5.48, 3.08], [2.76, 7.49, 4.08], [4.32, 9.48, 5.06], [4.3, 6.49, 6.04], [2.7, 8.5, 7.05], [2.69, 5.52, 8.03], [4.23, 7.51, 9.0], [5.83, 9.52, 10.02], [2.67, 6.53, 11.02], [4.22, 8.55, 11.96], [4.36, 5.63, 13.08], [5.37, 8.33, 14.34], [3.58, 6.45, 15.37], [3.69, 9.42, 16.36], [5.21, 7.45, 17.36], [3.62, 5.46, 18.35], [3.61, 8.45, 19.34], [5.16, 6.46, 20.34], [5.14, 9.45, 21.34], [3.55, 7.47, 22.31], [1.96, 5.46, 23.31], [5.07, 8.47, 24.3], [7.54, 8.48, 2.09], [7.5, 5.48, 3.08], [5.91, 7.49, 4.08], [7.47, 9.48, 5.06], [7.45, 6.49, 6.03], [5.85, 8.51, 7.04], [5.83, 5.5, 8.0], [7.39, 7.51, 8.96], [9.0, 9.52, 10.01], [5.74, 6.56, 10.86], [7.44, 8.5, 11.94], [7.02, 5.85, 12.84], [8.4, 8.4, 14.4], [6.81, 6.38, 15.39], [6.79, 9.43, 16.35], [8.34, 7.46, 17.4], [6.76, 5.46, 18.37], [6.75, 8.45, 19.34], [8.3, 6.46, 20.36], [8.29, 9.45, 21.34], [6.7, 7.47, 22.31], [5.11, 5.46, 23.31], [8.22, 8.47, 24.3], [-0.9, 8.48, 14.32]], "top_of_the_easiest_route_A": [[-3.15, 9.43, 0.0], [-3.57, 6.48, 1.19], [-2.73, 6.48, 25.2], [0.0, 9.43, 0.0], [-0.42, 6.48, 1.19], [0.42, 6.48, 25.2], [1.58, 4.44, 0.0], [1.15, 1.5, 1.19], [2.0, 1.5, 25.2], [3.15, 9.43, 0.0], [2.73, 6.48, 1.19], [3.57, 6.48, 25.2], [6.3, 9.43, 0.0], [5.88, 6.48, 1.19], [6.72, 6.48, 25.2], [-1.91, 8.47, 2.09], [-1.93, 5.46, 3.09], [-3.51, 7.47, 4.09], [-1.94, 9.45, 5.05], [-1.94, 6.46, 6.06], [-3.53, 8.45, 7.06], [-3.52, 5.45, 8.01], [-1.96, 7.45, 9.05], [-0.35, 9.4, 9.86], [-3.58, 6.33, 10.91], [-1.01, 9.84, 12.23], [-1.49, 5.48, 13.25], [-1.06, 8.48, 14.51], [-2.77, 6.51, 15.4], [-2.73, 9.51, 16.4], [-1.18, 7.5, 17.39], [-2.76, 5.51, 18.37], [-2.77, 8.5, 19.35], [-1.21, 6.5, 20.35], [-1.22, 9.48, 21.34], [-2.8, 7.49, 22.31], [-4.37, 5.48, 23.31], [-1.25, 8.48, 24.3], [1.25, 8.47, 2.09], [1.22, 5.46, 3.08], [-0.36, 7.46, 4.08], [1.22, 9.45, 5.05], [1.21, 6.45, 6.04], [-0.38, 8.44, 7.01], [-0.37, 5.46, 8.05], [1.19, 7.42, 9.0], [2.76, 9.41, 10.0], [-0.38, 6.45, 11.08], [1.24, 8.41, 11.98], [1.49, 5.54, 13.19], [2.07, 8.48, 14.44], [0.37, 6.52, 15.37], [0.43, 9.51, 16.39], [1.96, 7.52, 17.4], [0.38, 5.51, 18.35], [0.38, 8.5, 19.36], [1.94, 6.5, 20.35], [1.94, 9.48, 21.34], [0.36, 7.49, 22.31], [-1.22, 5.48, 23.31], [1.9, 8.48, 24.31], [2.82, 3.49, 2.09], [2.8, 0.48, 3.08], [1.22, 2.48, 4.08], [2.79, 4.47, 5.06], [2.78, 1.48, 6.04], [1.2, 3.48, 7.05], [1.21, 0.47, 7.99], [2.74, 2.46, 9.01], [4.33, 4.41, 10.07], [1.19, 1.4, 10.98], [2.52, 3.36, 12.05], [3.38, 0.63, 13.26], [3.54, 3.54, 14.52], [2.05, 1.58, 15.54], [1.95, 4.55, 16.41], [3.55, 2.53, 17.42], [1.96, 0.53, 18.4], [1.95, 3.52, 19.37], [3.52, 1.52, 20.36], [3.51, 4.5, 21.34], [1.93, 2.51, 22.32], [0.35, 0.5, 23.31], [3.48, 3.5, 24.3], [4.4, 8.47, 2.09], [4.37, 5.46, 3.08], [2.8, 7.46, 4.08], [4.37, 9.45, 5.05], [4.35, 6.45, 6.03], [2.77, 8.45, 7.03], [2.77, 5.44, 8.04], [4.31, 7.46, 8.96], [5.94, 9.46, 10.02], [2.73, 6.43, 10.94], [4.29, 8.53, 11.98], [5.26, 2.86, 12.58], [5.16, 8.46, 14.43], [3.51, 6.5, 15.47], [3.57, 9.5, 16.38], [5.11, 7.49, 17.38], [3.53, 5.51, 18.39], [3.53, 8.5, 19.35], [5.09, 6.5, 20.35], [5.08, 9.48, 21.34], [3.5, 7.49, 22.31], [1.93, 5.48, 23.31], [5.05, 8.48, 24.31], [7.55, 8.47, 2.09], [7.52, 5.46, 3.08], [5.95, 7.47, 4.08], [7.52, 9.45, 5.06], [7.51, 6.46, 6.03], [5.93, 8.46, 7.03], [5.91, 5.46, 7.99], [7.5, 7.45, 8.98], [9.03, 9.43, 10.06], [5.8, 6.57, 10.78], [7.41, 8.31, 12.03], [8.61, 5.87, 13.62], [8.29, 8.55, 14.47], [6.71, 6.51, 15.39], [6.67, 9.52, 16.38], [8.24, 7.51, 17.39], [6.69, 5.51, 18.37], [6.67, 8.5, 19.35], [8.24, 6.5, 20.35], [8.23, 9.49, 21.33], [6.65, 7.49, 22.31], [5.08, 5.48, 23.31], [8.2, 8.48, 24.3], [4.4, 5.74, 13.05]]}, "notes_on_the_results": {"doubts": ["For Sb as an interstitial, or on a site beside an interstitial Mo atom, at the boundary: at its highest point along [1-30] the two sides have sheared by 0.5 Å, which one defect couldn't do to a wide boundary, so that barrier may depend on the cell's width."]}, "run_times": ["search for forms and paths on the learned potential PET-MAD, 27 runs (127 to 131 atoms): 2 to 2,402 s each on 8 vCPUs (AMD EPYC, Intel Xeon).", "search for forms and paths on the learned potential PET-MAD, 2 runs (129 to 131 atoms): 1,445 to 2,250 s each on 16 vCPUs (AMD EPYC, Intel Xeon).", "force constants on the learned potential PET-MAD, from which DFT's optimiser starts, 18 runs (129 to 131 atoms): 32 to 183 s each on 8 vCPUs (AMD EPYC, Intel Xeon).", "r²SCAN relaxations of forms, paths and saddles in the DFT code, 25 runs (129 to 131 atoms): 14 to 201 s each on one H100.", "r²SCAN single point, with a search for lower electronic states, in the DFT code, 33 runs (127 to 131 atoms): 34 to 65 s each on one H100.", "PBEsol stresses of the perfect crystal, for its lattice, in the DFT code (1 atoms): 5 s on 16 vCPUs (AMD EPYC).", "PBEsol single point, with a search for lower electronic states, in the DFT code, 15 runs (127 to 131 atoms): 20 to 29 s each on one H100.", "RPBE stresses of the perfect crystal, for its lattice, in the DFT code (1 atoms): 4 s on 16 vCPUs (AMD EPYC).", "RPBE single point, with a search for lower electronic states, in the DFT code, 15 runs (127 to 131 atoms): 16 to 31 s each on one H100.", "r²SCAN single point, with a search for lower electronic states, in the DFT code, 2 runs (128 to 130 atoms): 265 to 606 s each on 16 vCPUs (AMD EPYC).", "PBEsol single point, with a search for lower electronic states, in the DFT code, 2 runs (128 to 130 atoms): 143 to 260 s each on 16 vCPUs (AMD EPYC).", "RPBE single point, with a search for lower electronic states, in the DFT code, 2 runs (128 to 130 atoms): 108 to 254 s each on 16 vCPUs (AMD EPYC).", "r²SCAN relaxations of forms, paths and saddles in the DFT code, 7 runs (127 to 128 atoms): 372 to 1,111 s each on 8 vCPUs (AMD EPYC 9755)."]}